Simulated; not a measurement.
{"formula": "Cu2MgSiTe3S", "space_group": "Cm", "property": "relaxed structure and formation energy", "method": {"name": "r²SCAN+rVV10", "program": "dft", "known_error": "On compounds with a large volume per atom in our tests, it missed measured formation enthalpies by 0.06 eV per atom and volumes by 1.7% on average. Its competing phases and elements may have used any of our builds. Put on one zero, their energies agreed within 0.13 meV per atom in nine of ten, but about one magnetic run in fifty ended in another state."}, "notes": ["A learned potential took the relaxation's first steps, and DFT finished it. No distortion of lower symmetry was looked for, except any that an order of spins or orbitals brings, so the crystal may be unstable against one.", "The values with spin–orbit coupling rest on a further run, with no atom moved. All the others leave it out.", "The hull is built from a list of measured and predicted phases of these elements, in the same method. Most of those were relaxed by a learned potential and then loosely by DFT, which in a few left the potential's cell as it was.", "In our tests the cohesive energies of 22 transition metals missed by 0.4 eV per atom on average, and a compound carries its elements' errors in proportion.", "A label such as Te1 counts that element's sites, in the structure's order.", "The formation energy is relative to fcc Cu, hcp Mg, diamond Si, trigonal Te and orthorhombic S₈.", "Our list of phases has no other structure of this formula, so none was compared.", "r²SCAN+rVV10 puts Cu's and Ag's filled d levels too high, so such a compound's gap is typically 0.6 to 1.1 eV too narrow, and can close."], "values": {"formation_energy_eV_per_atom": -0.421, "energy_above_hull_meV_per_atom": 87, "cohesive_energy_eV_per_atom": 3.61, "band_gap_eV": 1.18, "gap_is_direct": false, "least_direct_gap_eV": 1.21, "density_g_per_cm3": 4.96, "volume_Å3_per_atom": 24.85, "magnetic_order": "none", "formation_energy_with_spin_orbit_eV_per_atom": -0.415, "band_gap_with_spin_orbit_eV": 1.1, "least_direct_gap_with_spin_orbit_eV": 1.12, "dimensions_of_bonding": 3, "is_polar": true, "nearest_neighbours_Å": {"Si–S": 2.18, "Cu–S": 2.28, "Mg–S": 2.48, "Si–Te": 2.52}, "neighbours": {"Cu": "1 S at 2.28 Å and 3 Te (1 at 2.56, 1 at 2.57 and 1 at 2.59 Å) [CuSTe₃ tetrahedron, angles 98 to 120°]", "Mg": "1 S at 2.48 Å and 3 Te (2 at 2.78 and 1 at 2.82 Å) [MgSTe₃ tetrahedron, angles 103 to 121°]", "Si": "1 S at 2.18 Å and 3 Te (2 at 2.52 and 1 at 2.54 Å) [SiSTe₃ tetrahedron, angles 104 to 115°]", "Te1": "1 Si at 2.54 Å, 2 Cu at 2.59 Å and 1 Mg at 2.82 Å", "Te2": "1 Si at 2.52 Å, 2 Cu at 2.56 and 2.57 Å and 1 Mg at 2.78 Å", "S": "1 Si at 2.18 Å, 2 Cu at 2.28 Å and 1 Mg at 2.48 Å"}, "shortest_distances_of_other_pairs_Å": {"Cu–Mg": 3.73, "Cu–Si": 3.74, "Cu–Cu": 3.78, "Mg–Si": 3.86}, "lowest_mixture_of_other_formulas": [{"formula": "Cu3SiTe4", "space_group": "I-42m", "share_of_atoms": 0.621, "formation_energy_eV_per_atom": -0.115, "structure_is_from": "Alexandria"}, {"formula": "MgS", "space_group": "Fm-3m", "share_of_atoms": 0.25, "formation_energy_eV_per_atom": -1.699, "structure_is_from": "the Materials Project"}, {"formula": "Si2Te3", "space_group": "P1", "share_of_atoms": 0.108, "formation_energy_eV_per_atom": -0.097, "structure_is_from": "our own calculations"}, {"formula": "Cu4Si", "space_group": "P2_13", "share_of_atoms": 0.022, "formation_energy_eV_per_atom": -0.088, "structure_is_from": "our own calculations"}], "energy_above_that_mixture_meV_per_atom": 87}, "structure": {"cell": {"a": 8.384, "b": 8.391, "c": 6.968, "beta": 125.8}, "sites": [["Cu", "4b", 0, 0.225, 0], ["Mg", "2a", 0.4545, 0, 0.4455], ["Si", "2a", 0.0048, 0, 0.4664], ["Te", "2a", 0.6314, 0, 0.2041], ["Te", "4b", 0.1253, 0.2365, 0.7413], ["S", "2a", 0.0916, 0, 0.2256]], "relaxed_in": "r²SCAN+rVV10", "before_relaxation": {"source": "a calculated one from the Open Quantum Materials Database", "space_group": "Cm", "cell": {"a": 8.453, "b": 8.475, "c": 7.04, "beta": 125.73}, "sites": [["Cu", "4b", 0, 0.2247, 0], ["Mg", "2a", 0.4548, 0, 0.4449], ["Si", "2a", 0.0049, 0, 0.4663], ["Te", "2a", 0.6302, 0, 0.2017], ["Te", "4b", 0.125, 0.2373, 0.7407], ["S", "2a", 0.0929, 0, 0.2259]]}}, "notes_on_the_results": {"notes": ["Through its 3 Te and 1 S, Cu shares corners with 4 Cu (Cu–S/Te–Cu 110 to 126°), 4 Mg and 4 Si. Through its 3 Te and 1 S, Mg shares corners with 8 Cu and 4 Si. Through its 3 Te and 1 S, Si shares corners with 8 Cu and 4 Mg.", "No moments survive from a start with parallel spins.", "The band gap is indirect, from Γ to the zone-boundary point k = (1, 0, −0.5). The least direct gap lies at Γ. Here k is in the reciprocal axes of the conventional cell."]}, "run_times": {"relaxation_and_ground_state": ["The learned potential PET-MAD, first guess at the structure, which DFT may not use (8 atoms): 12 s on 4 vCPUs (Intel Xeon).", "r²SCAN+rVV10 single point, 3 runs (8 atoms): from 8 s (32 k-points) to 25 s (200 k-points) on 4 vCPUs (AMD EPYC), summing to 50 s.", "r²SCAN+rVV10 relaxation (8 atoms, 48 k-points, 5 steps): 22 s on 4 vCPUs (AMD EPYC).", "r²SCAN+rVV10 single point with band energies (8 atoms, 60 k-points, bands at 106 k-points): 11 s on 16 vCPUs (AMD EPYC).", "r²SCAN+rVV10 single point with band energies (8 atoms, 60 k-points, bands at 21 k-points): 15 s on 4 vCPUs (AMD EPYC).", "r²SCAN+rVV10+SOC single point with band energies (8 atoms, 32 k-points, bands at 9 k-points): 10 s on 16 vCPUs (AMD EPYC).", "Together these used 12 vCPU-minutes."]}}